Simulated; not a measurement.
{"formula": "Mn2Ti3W(PO4)6", "space_group": "R3", "property": "relaxed structure and formation energy", "method": {"name": "r²SCAN+U (U = 1.7 eV on Mn, 1.4 eV on Ti and 3 eV on W)", "program": "dft", "known_error": "On oxides and halides with a U in our tests, it missed measured formation enthalpies by 0.03 eV per atom and volumes by 1% on average. Its competing phases and elements may have used any of our builds. Put on one zero, their energies agreed within 0.13 meV per atom in nine of ten, but about one magnetic run in fifty ended in another state."}, "notes": ["A learned potential took the relaxation's first steps, and DFT finished it. No distortion of lower symmetry was looked for, except any that an order of spins or orbitals brings, so the crystal may be unstable against one.", "The values with spin–orbit coupling rest on a further run, with no atom moved and the spins started along c. All the others leave it out.", "The hull is built from a list of measured and predicted phases of these elements, in the same method. Most of those were relaxed by a learned potential and then loosely by DFT, which in a few left the potential's cell as it was.", "The energies of the metals with a U, and of O₂, F₂ and Cl₂, each have a shift that is fitted to measured formation enthalpies.", "A label such as Mn1 counts that element's sites, in the structure's order.", "The formation energy is relative to Mn's fitted energy, Ti's fitted energy, W's fitted energy, black P (measured enthalpies usually start from red P or else from white P, which lies higher) and O₂'s fitted energy.", "The formation energy isn't corrected for spin–orbit coupling.", "The gap in r²SCAN+U may be too narrow, but a U on Mo or W can also open a gap in a crystal that is really a metal.", "The magnetic orders were compared without spin–orbit coupling, which is strong on W, and can change which is lowest.", "r²SCAN+U can choose the wrong magnetic order, or give one to a crystal that really has none."], "caution": "Some of these results are doubtful; see the notes after them.", "structure": {"cell": {"a": 8.655, "c": 21.036}, "sites": [["Mn", "3a", 0, 0, 0.0006], ["Mn", "3a", 0, 0, 0.4969], ["Ti", "3a", 0, 0, 0.1407], ["Ti", "3a", 0, 0, 0.3503], ["Ti", "3a", 0, 0, 0.645], ["W", "3a", 0, 0, 0.8589], ["P", "9b", 0.0071, 0.2964, 0.2473], ["P", "9b", 0.0397, 0.6707, 0.4149], ["O", "9b", 0.0026, 0.2032, 0.186], ["O", "9b", 0.0224, 0.1959, 0.305], ["O", "9b", 0.0072, 0.8314, 0.4151], ["O", "9b", 0.0245, 0.1959, 0.9257], ["O", "9b", 0.1349, 0.6828, 0.476], ["O", "9b", 0.1519, 0.6763, 0.3568], ["O", "9b", 0.1672, 0.6921, 0.741], ["O", "9b", 0.1708, 0.4872, 0.2443]], "relaxed_in": "r²SCAN+U (U = 1.7 eV on Mn, 1.4 eV on Ti and 3 eV on W)", "before_relaxation": {"source": "a calculated one from the Materials Project", "space_group": "R3", "cell": {"a": 8.729, "c": 21.422}, "sites": [["Mn", "3a", 0, 0, 0], ["Mn", "3a", 0, 0, 0.4966], ["Ti", "3a", 0, 0, 0.1429], ["Ti", "3a", 0, 0, 0.3516], ["Ti", "3a", 0, 0, 0.644], ["W", "3a", 0, 0, 0.8559], ["P", "9b", 0.0053, 0.2937, 0.2484], ["P", "9b", 0.0366, 0.6672, 0.4132], ["O", "9b", 0.0011, 0.1922, 0.1886], ["O", "9b", 0.0091, 0.1917, 0.3065], ["O", "9b", 0.0144, 0.8339, 0.4151], ["O", "9b", 0.0205, 0.1934, 0.9235], ["O", "9b", 0.1288, 0.6707, 0.4734], ["O", "9b", 0.1423, 0.6668, 0.3548], ["O", "9b", 0.1674, 0.6842, 0.7417], ["O", "9b", 0.1726, 0.4806, 0.2432]]}}, "values": {"formation_energy_eV_per_atom": -2.64, "energy_above_hull_meV_per_atom": 15, "band_gap_eV": 0.93, "gap_is_direct": true, "least_direct_gap_eV": 0.93, "density_g_per_cm3": 3.68, "volume_Å3_per_atom": 12.64, "magnetic_order": "ferrimagnetic", "kind_of_order_is_decided_in_this_method": false, "net_moment_μB_per_formula_unit": 4.0, "band_gap_with_spin_orbit_eV": 0.93, "dimensions_of_bonding": 3, "is_polar": true, "nearest_neighbours_Å": {"P–O": 1.5, "Ti–O": 1.87, "W–O": 2.07, "Mn–O": 2.2}, "neighbours": {"Mn1": "6 O (3 at 2.20 and 3 at 2.25 Å) [MnO₆ octahedron, angles 76 to 104°]", "Mn2": "6 O (3 at 2.26 and 3 at 2.28 Å)", "Ti1": "6 O (3 at 1.99 and 3 at 2.09 Å) [TiO₆ octahedron, angles 80 to 99°]", "Ti2 and Ti3": "6 O at 1.87 to 2.05 Å [TiO₆ octahedron, angles 78 to 97°]", "W": "6 O (3 at 2.07 and 3 at 2.13 Å) [WO₆ octahedron, angles 81 to 97°]", "P1 and P2": "4 O at 1.50 to 1.55 Å", "O1, O2 and O6": "1 P at 1.51 to 1.55 Å and 1 Ti at 1.87 to 1.99 Å (P–O–Ti 150 to 158°)", "O3, O7 and O8": "1 P at 1.54 to 1.55 Å, 1 Ti at 2.02 to 2.09 Å and 1 Mn at 2.20 to 2.28 Å", "O4": "1 P at 1.54 Å, 1 W at 2.13 Å and 1 Mn at 2.25 Å", "O5": "1 P at 1.50 Å and 1 W at 2.07 Å (P–O–W 150°)"}, "shortest_distances_of_other_pairs_Å": {"Mn–Ti": 2.95, "Mn–W": 2.98}, "lowest_mixture_of_other_formulas": [{"formula": "MnTi4(PO4)6", "space_group": "R-3", "share_of_atoms": 0.729, "formation_energy_eV_per_atom": -2.8, "structure_is_from": "the Materials Project"}, {"formula": "Mn2P2O7", "space_group": "C2/m", "share_of_atoms": 0.191, "formation_energy_eV_per_atom": -2.459}, {"formula": "WO(PO4)", "space_group": "P2_12_12_1", "share_of_atoms": 0.049, "formation_energy_eV_per_atom": -2.329, "structure_is_from": "the Materials Project"}, {"formula": "WO2", "space_group": "P4_2/mnm", "share_of_atoms": 0.016, "formation_energy_eV_per_atom": -1.988, "structure_is_from": "the Materials Project"}, {"formula": "W", "share_of_atoms": 0.016}], "energy_above_that_mixture_meV_per_atom": 15}, "notes_on_the_results": {"notes": ["Through its 6 O, Mn1 shares faces with 1 Ti and 1 W, and corners with 6 P. Through its 6 O, Mn2 shares faces with 2 Ti, and corners with 6 P. Through its 6 O, each Ti shares a face with 1 Mn, and corners with 6 P. Through its 6 O, W shares a face with 1 Mn, and corners with 6 P. Through its 4 O, each P shares corners with 2 Mn, 3 Ti and 1 W.", "No other structure of this formula was found to lie lower.", "The lowest calculated mixture of competing phases rests on the fitted energy of W, with which that metal's compounds are usually off by 0.1 eV for each of its atoms, and seldom by over 0.3. Alloys and other metal-rich compounds of W are left out in r²SCAN+U, and one of them might lower the mixture.", "The magnetic order is undecided, since the lowest states are too close to rank with confidence.", "Occupations of the d shells' natural orbitals, out of 1 for each spin, with U = 1.7 eV on Mn and 1.4 eV on Ti and 3 eV on W: Mn1, majority 1.00 × 2, 0.99 × 3 and minority 0.07 × 2, 0.04, 0.02 × 2; Mn2, majority 1.00 × 2, 0.99 × 3 and minority 0.07 × 2, 0.02, 0.01 × 2; Ti1, majority 0.95, 0.20 × 2, 0.10 × 2 and minority 0.19 × 2, 0.09 × 2, 0.06; Ti2, majority 0.27 × 2, 0.18 × 2, 0.17 and minority 0.27 × 2, 0.17 × 2, 0.14. Other sites are left out.", "The electrons with a U may settle in several states, and this is the lowest that a search found in this cell.", "The band gap is direct, at the zone-boundary point k = (0, 0, 1.5). Both edges of the gap belong to the majority spin. Here k is in the reciprocal axes of the conventional cell."]}, "run_times": {"relaxation_and_ground_state": ["The learned potential PET-OMat, first guess at the structure, which DFT may not use (36 atoms): 21 s on 4 vCPUs (AMD EPYC).", "r²SCAN+U single point, 24 runs (spin-polarised): from 19 s (36 atoms, 50 k-points, light settings) to 4.5 min (72 atoms, 64 k-points) on 16 vCPUs (AMD EPYC), summing to 26 min.", "r²SCAN+U single point, 2 runs (36 atoms, 16 k-points, spin-polarised, light settings): 20 to 25 s each on 4 vCPUs (AMD EPYC).", "r²SCAN+U search for the lowest filling of the orbitals, 2 runs (36 atoms, 9 k-points, spin-polarised, light settings): 34 s to 7.9 min each on 4 vCPUs (AMD EPYC).", "r²SCAN+U relaxation, 4 runs (spin-polarised): from 50 s (36 atoms, 50 k-points, 8 steps) to 4.0 min (72 atoms, 24 k-points, 9 steps) on 16 vCPUs (AMD EPYC), summing to 8.2 min.", "r²SCAN+U single point with band energies, 3 runs (36 atoms, spin-polarised): from 23 s (3×3×3 k-mesh, bands at 11 k-points) to 80 s (128 k-points, bands at 70 k-points) on 16 vCPUs (AMD EPYC), summing to 2.7 min.", "r²SCAN+U+SOC single point with band energies (36 atoms, 3×3×3 k-mesh, bands at 11 k-points): 53 s on 16 vCPUs (AMD EPYC).", "Together these used 11 vCPU-hours."]}}